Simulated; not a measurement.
{"formula": "La4P2TeS", "space_group": "P2/m", "property": "plasma frequency and Fermi velocity", "method": {"name": "r²SCAN+rVV10", "program": "The DFT code and BoltzTraP2 26.3.1", "known_error": "In our tests on 28 metals, its plasma frequencies missed the measured ones by 13% in the median and were mostly too high, most of all in the magnets Fe and FeSn, at 1.7 and 2.6 times the measured."}, "notes": ["BoltzTraP2 interpolated the bands from 1776 irreducible k-points. The sums over the Fermi surface are at 300 K, without spin–orbit coupling. The plasma frequency is Drude's, unscreened. All electrons are taken to have one mean free path λ, which isn't calculated. Correlations that make electrons heavier are left out."], "values": {"plasma_frequency_eV": 3.5, "rms_fermi_velocity_1e5_m_per_s": 5.7, "resistivity_times_mean_free_path_1e-16_ohm_m2": 24.1, "lowest_plasma_frequency_eV": 3.21, "highest_plasma_frequency_eV": 3.69, "resistivity_times_mean_free_path_along_best_axis_1e-16_ohm_m2": 22.1, "resistivity_times_mean_free_path_along_worst_axis_1e-16_ohm_m2": 27.6}, "structure": {"cell": {"a": 7.46, "b": 4.296, "c": 7.547, "beta": 109.13}, "sites": [["La", "2m", 0.2682, 0, 0.7731], ["La", "2n", 0.2548, 0.5, 0.2343], ["P", "1a", 0, 0, 0], ["P", "1e", 0.5, 0.5, 0], ["Te", "1f", 0, 0.5, 0.5], ["S", "1g", 0.5, 0, 0.5]], "relaxed_in": "r²SCAN+rVV10", "starting_structure": "a calculated one from the Alexandria database"}, "ground_state": {"method": "r²SCAN+rVV10", "program": "dft", "energy_above_hull_meV_per_atom": 35, "magnetic_order": "none"}, "notes_on_the_results": {"notes": ["The plasma frequency is 3.69 eV at 7° from a, 3.59 along b and 3.21 at 7° from the normal to the ab plane, with a root mean square of 3.50. On their own k-mesh, these sums have 0.41 states per eV and atom at the Fermi level.", "The resistivity times λ is 22.1 × 10⁻¹⁶ Ω m² at 8° from the normal to the bc plane, 23.2 along b and 27.6 at 8° from c, with a harmonic mean of 24.1."]}, "run_times": {"this_property": ["r²SCAN+rVV10 single point with band energies, 7 runs (8 atoms, 224 k-points): from 13 s (bands at 100 k-points) to 29 s (bands at 1,776 k-points) on 16 vCPUs (AMD EPYC), summing to 2.2 min.", "BoltzTraP2, band interpolation and Boltzmann transport, 4 runs (8 atoms): from 3 s (4 bands, 660 irreducible k-points) to 20 s (4 bands, 1,776 irreducible k-points) on 4 vCPUs (AMD EPYC), summing to 32 s.", "Together these used 38 vCPU-minutes."]}}